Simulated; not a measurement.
{"formula": "Ti3SiC2", "space_group": "P6_3/mmc", "property": "the elastic constants, and the bulk, shear and Young's moduli", "method": {"name": "small strains, starting from the crystal as relaxed in SCAN", "program": "VASP 6.6.1", "run_in": "SCAN", "as_run": ["VASP strained the relaxed crystal, in SCAN."], "in_general": "The cell is strained slightly along each independent direction, its atoms are relaxed, and the elastic constants are read from the stresses, in the ground state's own method and magnetic order. The moduli are Hill's means for a dense polycrystal at 0 K. They say how a perfect crystal gives at first, and nothing of when it yields or breaks. Our DFT code, VASP or ABINIT gives the forces and stresses, and our own scripts fit the constants to them. Outside our DFT code they also relax the atoms, and they correct VASP's stress for its cutoff."}, "notes": ["VASP strained the relaxed crystal, in SCAN."], "values": {"bulk_modulus_in_GPa": 197, "shear_modulus_in_GPa": 150, "Young's_modulus_in_GPa": 359}, "structure": {"cell": {"a": 3.06, "c": 17.654}, "sites": [["Ti", "2a", 0, 0, 0], ["Ti", "4f", "1/3", "2/3", 0.135], ["Si", "2b", 0, 0, 0.25], ["C", "4f", "1/3", "2/3", 0.5724]], "relaxed_in": "SCAN", "starting_structure": "a measured one from the Crystallography Open Database"}, "notes_on_the_results": {"notes": ["Elastic constants in GPa (atoms relaxed under strains of about 2%, x along a and y in the plane of a and b): C₁₁ = 390, C₁₂ = 91.5, C₁₃ = 107, C₃₃ = 381, C₄₄ = 159.", "A polycrystal, by Hill's mean: bulk modulus 197 GPa, shear modulus 150 GPa, Young's modulus 359 GPa, Poisson's ratio 0.20."]}, "run_times": {"this_calculation": ["The learned potential PET-OMat, finite-difference Hessian to precondition DFT's relaxation, 4 runs (12 atoms): 5 to 6 s each on 4 vCPUs (AMD EPYC), summing to 23 s.", "VASP, SCAN relaxation in a fixed cell for the elastic constants, 2 runs (12 atoms, 1,444 k-points, 3 steps): 10 to 12 min each on 16 vCPUs (AMD EPYC).", "VASP, SCAN relaxation in a fixed cell for the elastic constants, 2 runs (12 atoms, 1,444 k-points): 16 min (3 steps) and 39 min (5 steps) on 32 vCPUs (AMD EPYC).", "Together these used 35 vCPU-hours."]}}